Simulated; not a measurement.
{"fragment": "cyclo[C(CHC)CCCHCHCH]", "formula": "C8H4", "face": "Ru(10-11)", "about": "Part of a network of reactions for the thermal atomic layer deposition of Ru on itself. The slab was cut from the crystal at rev-vdW-DF2's lattice (a = 2.711, c = 4.276 Å), and is 6.5 Å thick, with its lowest 50% of atoms held. In rev-vdW-DF2 its surface energy is 10% above that of the lowest face that was tried, (0001). In rev-vdW-DF2's tests of this slab with Cl, CO and an adatom, a finer k-mesh than the energies' moved an energy of adsorption by up to 0.02 eV (1.0%), a wider cell (where the site was the same) by 0.008 eV (0.4%), and more held layers by 0.09 eV (4.8%), where the percentages are of those energies' mean size.", "method": "Plane-wave PAW DFT. rev-vdW-DF2 made the structures and vibrations, from starts that learned potentials proposed, and r²SCAN+rVV10, optB88-vdW and RPBE are single points on those structures. optB88-vdW is close kin to rev-vdW-DF2, so their agreement shows little, and RPBE has no dispersion, so it binds large fragments too weakly. A star marks what is adsorbed. Each fragment is alone in its cell on a clean face, where a film that grows is crowded and rough. Energies are electronic, with no zero-point energy unless they say so. The slab is Ru56, with its lowest 28 atoms held, in a cell of 0.93 nm² by 25 Å, with a dipole correction. Its k-mesh is 2×2 shifted for structures and 3×3 for energies, which are extrapolated from a Gaussian smearing of 0.2 eV. Each energy had a search for lower electronic states. rev-vdW-DF2's also tested for a magnet, and the other methods have spin only where it found one. Free molecules and solids were relaxed in rev-vdW-DF2 too, in cells and meshes of their own, and each method has one cutoff for them and the slab. Atoms count as bonded within 1.22 times the sum of their covalent radii plus 0.1 Å, and hollows of different stacking aren't told apart. Wavenumbers are with the slab held still, so by the reduced mass the stretch of a bond to one of its atoms is too low, by up to about half where that atom is much the lighter.", "search": "The learned potential PET-MAD relaxed 112 starts, which were made by docking it at random sites. It then tried 96 changes to the lowest. Another learned potential relaxed 144 more starts. DFT relaxed 5 of the proposed structures.", "known_errors": ["Against 9 binding energies of H, O and small molecules on Ru, Rh and Ir, derived from measurements, the mean absolute error was 0.33 eV (29% of the mean size) in rev-vdW-DF2, 0.49 (43%) in r²SCAN+rVV10, 0.33 (29%) in optB88-vdW and 0.29 (25%) in RPBE. In rev-vdW-DF2, all of them were too strong. RPBE's error is mostly that of NH₃ and two alkanes, which it binds too weakly or not at all. In rev-vdW-DF2, 7 differences between them of over 0.2 eV (0.61 on average) were 25% off, and 100% had the right sign. So rev-vdW-DF2 missed our pass mark (0.2 eV and 25%, with differences under 50% off and 85% right in sign). Trends between faces are barely tested. No measured case had a halogen, a precursor or a large ligand, or was on Mo or a compound.", "A random 75 early fragments were searched again, about three times as hard and from another seed. In rev-vdW-DF2 that found a state over 0.1 eV lower (3% of a mean formation energy) in 6 of them, by at most 0.8 eV. The larger ones among them had had about 50 to 65 starts on PET-MAD, where later ones have 112."], "first_starts_that_became_something_else_on_PET-MAD": {"[C]1[C][C]2([C][CH]2)[CH][CH][CH]1*": 2, "cyclo[C(CHC)CCCHCCH]* + H*": 2, "cyclo[C(C)C(CH)CHCHCHC]*": 1, "cyclo[CCCH(CCHC)CHCH]*": 1, "others": 5}, "formation_energy_eV": {"reaction": "8 CH4(g) → cyclo[C(CHC)CCCHCHCH]* + 14 H2(g)", "rev-vdW-DF2": 6.95, "r²SCAN+rVV10": 7.89, "optB88-vdW": 7.24, "RPBE": 9.94, "range": "2.99 eV, 37% of their mean size (0.94 eV without RPBE)", "signs": "agree"}, "in_rev-vdW-DF2": {"bonded": "C to 3 Ru; C to 2 Ru (×3); C to 1 Ru (×4)", "bonds_to_the_slab_Å": {"C1–Ru(s)": [1.96, 2.1, 2.22], "C2–Ru(s)": [2.48, 2.52], "C4–Ru(s)": [2.17], "C5–Ru(s)": [2.07, 2.21], "C6–Ru(s)": [2.07, 2.13], "C7–Ru(s)": [2.21], "C9–Ru(s)": [2.47], "C11–Ru(s)": [2.36]}, "own_bonds_Å": {"C1–C2": 1.43, "C2–C4": 1.46, "C4–C5": 1.45, "C5–C6": 1.42, "C6–C7": 1.45, "C7–C9": 1.47, "C4–C11": 1.47, "C9–C11": 1.42}, "bader_charge_e": -1.27, "bader_charges_e": {"C1": -0.49, "C2": -0.1, "C4": -0.09, "C5": -0.25, "C6": -0.28, "C7": -0.1, "C9": -0.1, "C11": -0.1}, "work_function_eV": {"clean": 5.2, "with_it": 4.44}, "d_band_centre_of_the_bonded_atoms_when_clean_eV": -1.38, "largest_move_of_a_slab_atom_Å": 0.21, "wavenumbers_cm-1": "124 195 230 257 313 330 365 390 415 467 502 531 597 639 659 714 740 797 808 853 920 941 1023 1095 1117 1187 1202 1301 1304 1329 1365 1413 3041 3052 3060 3074", "poses_and_their_eV_above_it_on_the_structures_mesh": [["C to 3 Ru; C to 2 Ru (×3); C to 1 Ru (×4)", 0.0], ["C to 3 Ru; C to 1 Ru (×5); C to 2 Ru (×2)", 0.03], ["C to 3 Ru; C to 1 Ru; C to 2 Ru (×2)", 0.3], ["C to 4 Ru; C to 1 Ru; C to 2 Ru (×2)", 0.34], ["C to 3 Ru; C to 2 Ru (×2)", 0.62]], "structure_Å": "C1 0.00 0.00 1.03; C2 1.17 -0.29 1.81; H3 1.67 0.44 2.46; C4 1.45 -1.71 1.85; C5 0.34 -2.51 1.34; C6 0.31 -3.92 1.44; C7 1.50 -4.60 1.91; H8 1.45 -5.64 2.25; C9 2.70 -3.82 2.23; H10 3.51 -4.33 2.75; C11 2.69 -2.40 2.21; H12 3.47 -1.86 2.75; Ru(s) 1.46 1.10 -0.23; Ru(s) -1.23 1.19 0.06; Ru(s) -1.09 -1.57 0.17; Ru(s) 1.49 -1.60 -0.32; Ru(s) 1.46 -4.37 -0.29; Ru(s) -1.23 -4.36 0.12; Ru(s) 3.72 -2.97 0.16"}, "run_times": ["a search for a fragment's poses with the learned potential PET-MAD (68 atoms): 713 s on 16 vCPUs (Intel Xeon).", "relaxations with a learned potential, and not DFT (68 atoms): 20 s on one shared H100.", "rev-vdW-DF2 relaxation of a slab, 6 runs (56 to 68 atoms): 27 to 125 s each on 16 vCPUs (AMD EPYC, Intel Xeon).", "rev-vdW-DF2 single point on a slab, with a search for lower electronic states, 4 runs (56 to 68 atoms): 19 to 807 s each on 16 vCPUs (AMD EPYC, Intel Xeon).", "r²SCAN+rVV10 single point on a slab, with a search for lower electronic states, 2 runs (56 to 68 atoms): 106 to 107 s each on 16 vCPUs (AMD EPYC).", "optB88-vdW single point on a slab, with a search for lower electronic states, 2 runs (56 to 68 atoms): 68 to 100 s each on 16 vCPUs (Intel Xeon).", "RPBE single point on a slab, with a search for lower electronic states, 2 runs (56 to 68 atoms): 29 to 34 s each on 16 vCPUs (AMD EPYC).", "rev-vdW-DF2 force constants of an adsorbate by finite differences in the DFT code, 2 runs (68 atoms): 407 to 792 s each on 16 vCPUs (AMD EPYC, Intel Xeon)."]}